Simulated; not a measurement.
{"material": "ZrO2 with Mg on 3.12% of the cation sites and compensating vacancies on 1.56% of the O sites, as a (111) film at -2% biaxial strain", "series": ["Fluorite oxides with 1 Mg on cation sites and 1 anion vacancy, in a cell of 32 formula units, as a (111) film at -2% strain: the host changes", "ZrO2 with 1 X on cation sites and 1 anion vacancy, in a cell of 32 formula units, as a (111) film at -2% strain: the element X changes", "ZrO2 with 1 Mg on cation sites and 1 anion vacancy, in a cell of 32 formula units, as a (111) film: the strain changes", "ZrO2 with n Mg on cation sites and n anion vacancies, in a cell of 32 formula units, as a (111) film at -2% strain: the number n changes"], "method": "Plane-wave PAW DFT in our DFT code, with static nuclei, in a neutral periodic cell of 32 formula units, Zr31MgO63. Structures were searched with the learned potential PET-MAD, which also proposed the steps, and relaxed on r²SCAN+rVV10's forces at the k-point (¼, ¼, ¼). Values in r²SCAN, PBEsol and LDA are each relaxed again in that functional, on its own lattice, and HSE06's are single points on the r²SCAN+rVV10 structures. Energies, gaps and charges are taken on four k-points that include Γ, after a search for lower electronic states, which also tries spin in the main method, and in the others if the gap is narrow. A gap is between the last filled and the first empty level there, a defect's included. The smooth cutoff is centred at 570 eV, or 510 eV in HSE06. The film is a bulk cell with no surfaces, whose plane is held at this strain from the same composition's stress-free polar phase (positive is tensile). It can stretch and shear out of that plane. The polar phase's long axis is a, its polar and spacer layers alternate along b, and its polar axis is c. Space groups are those of the pure oxides. Each phase was tested for a plateau by relaxing its atoms further, towards 0.001 eV/Å, and then its cell if they moved, and any fall of over 0.5 meV per formula unit was kept. The cations are in one fixed quasi-random arrangement. Coordinations are Hoppe's effective ones, with their weighted bond lengths. PET-MAD tried each compensating vacancy or guest anion on each site in turn, separately in each stress-free phase. The search for the tetragonal phase leans against forms in which Hf and Zr lose their eighth bond, and of two searches for a sevenfold phase, one that keeps it whole is preferred to one that half collapses. Each rival phase is clamped to the same plane, in the lowest of the orientations that fit it best. The polar phase has the film's named orientation, and is listed again in its own lowest one, which is the fair match for its rivals. Lattices are in the first one's axes. The orientations that are tried follow the pure phase's shape and symmetry, so with dopants or vacancies an untried one can lie lower. The other methods keep the main one's orientations, which needn't be their lowest, as the functionals differ in how far they favour a denser one. A phase that wasn't found may last in an orientation that fits less well. Two cells' levels are lined up by the mean electrostatic potential at their O atoms. There is no vibrational, surface or interface energy.", "known_errors": ["The checks against measurements give mean differences, for r²SCAN+rVV10 unless another method is named. Our marks were set beforehand. A value's is in brackets, and changes between compositions or stresses have to be within 50% of their size, with 80% going the right way.", "The polar phase's lattice constants, against measured ones of HfO2 with Ce, Y or Zr and of ZrO2: 0.6% off on 16 values (mark 1%). This met our marks.", "The HSE06 gap, against a film of Hf0.5Zr0.5O2: 6% too high on 1 value (mark 10%). This met our marks.", "The tetragonal phase's energy over the monoclinic's at 0 K, against the heats of that change in hot HfO2 and ZrO2: 28% too high on 2 values (mark 30%); the change is 98% off. This missed our marks.", "Whether the dopants with which one lab found a high remanent polarisation (Y, La, Sr, Ba, Nd, Sm and Er) favour polar over monoclinic HfO2, at 6.25%, more than those with a low one (Al, Ga, In, Mg, Co and Ni): 42 of 42 pairs go the right way. This met our marks. The order within either group wasn't tested.", "Which way HfO2's phases move with more Y, Sr, Ba, Mg or Ce, against experiment: 5 of 6 go the right way. This met our marks. The wrong one is Mg's.", "Other dopants weren't checked, nor the effects of vacancies or strain.", "VASP's r²SCAN+rVV10 differs by 6% on 23 energies (of 36 meV per formula unit on average).", "In undoped crystals, on 33 energies (of 47 meV per formula unit on average), the differences from the RPA are 6% for r²SCAN+rVV10, 33% for r²SCAN, 13% for PBEsol, 35% for LDA and 50% for HSE06.", "A doped cell's stress-free phases are searched twice, the second time harder. So a lower form may remain.", "Another quasi-random arrangement of the dopants changed 84 energies between phases by 24% on average, and 28 meV per formula unit at most."], "energy_over_the_polar_phase_meV_per_formula_unit": {"antipolar orthorhombic (Pbca)": {"r²SCAN+rVV10": -17.9, "r²SCAN": -14.2, "PBEsol": -14.8, "LDA": -16.7, "HSE06": -11.6, "methods_agree_on_the_sign": "yes"}, "tetragonal (P4₂/nmc)": {"r²SCAN+rVV10": -3.8, "r²SCAN": 0.9, "PBEsol": -3.6, "LDA": -21.3, "HSE06": 1.9, "methods_agree_on_the_sign": "too close to tell"}, "best-oriented polar": {"r²SCAN+rVV10": 0.0, "r²SCAN": 0.0, "PBEsol": 0.0, "LDA": 0.0, "HSE06": 0.0, "methods_agree_on_the_sign": "too close to tell"}}, "lowest_of_these": {"r²SCAN+rVV10": "antipolar", "r²SCAN": "antipolar", "PBEsol": "antipolar", "LDA": "tetragonal", "HSE06": "antipolar"}, "changes": {"from": "ZrO2 with Mg on 3.12% of the cation sites and compensating vacancies on 1.56% of the O sites, as a (111) film at 0% biaxial strain", "the antipolar orthorhombic (Pbca) phase's energy over that of the polar phase in the film's named orientation, in meV per formula unit": {"r²SCAN+rVV10": -8.6, "r²SCAN": -8.7, "PBEsol": -7.7, "LDA": -7.7, "HSE06": -8.8, "methods_agree_on_the_sign": "yes"}, "the tetragonal (P4₂/nmc) phase's energy over that of the polar phase in the film's named orientation, in meV per formula unit": {"r²SCAN+rVV10": -20.1, "r²SCAN": -20.1, "PBEsol": -19.6, "LDA": -21.6, "HSE06": -20.2, "methods_agree_on_the_sign": "yes"}, "the best-oriented polar phase's energy over that of the polar phase in the film's named orientation, in meV per formula unit": {"r²SCAN+rVV10": 0.0, "r²SCAN": 0.0, "PBEsol": 0.0, "LDA": 0.0, "HSE06": 0.0, "methods_agree_on_the_sign": "too close to tell"}, "the polar phase's gap, in eV": {"r²SCAN+rVV10": 0.02, "r²SCAN": 0.02, "PBEsol": 0.02, "LDA": 0.02, "HSE06": 0.03, "methods_agree_on_the_sign": "too close to tell"}, "the polar phase's last filled and first empty levels, in eV": {"HSE06": [0.01, 0.04]}}, "phases": {"polar orthorhombic (Pca2₁)": {"search": "PET-MAD relaxed 17 starts, of which 17 kept this phase, and r²SCAN+rVV10 refined 1.", "r²SCAN+rVV10": {"a_b_c_A": [5.217, 5.032, 5.06], "angles_deg": [88.4, 88.6, 88.5], "volume_per_cation_site_A3": 33.17, "by_element": {"Mg": {"coordination": 5.5, "bond_A": 2.085, "bader_charge_e": 1.77}, "Zr": {"coordination": 6.7, "bond_A": 2.13, "bader_charge_e": 2.68}, "O": {"coordination": 3.4, "bond_A": 2.128, "bader_charge_e": -1.35}}, "mean_anion_shifts_from_fluorite_A": {"tetragonal_along_a": 0.341, "polar_along_c": 0.286, "antipolar_along_c": 0.281}, "mean_stress_in_the_plane_GPa": -7.5, "rms_shift_from_the_pure_phase_A": 0.09}, "r²SCAN": {"a_b_c_A": [5.232, 5.042, 5.075], "angles_deg": [88.4, 88.6, 88.5]}, "PBEsol": {"a_b_c_A": [5.204, 5.022, 5.05], "angles_deg": [88.4, 88.5, 88.5]}, "LDA": {"a_b_c_A": [5.161, 4.988, 5.009], "angles_deg": [88.4, 88.5, 88.5]}, "gap_eV": {"r²SCAN+rVV10": 4.02, "r²SCAN": 4.08, "PBEsol": 3.61, "LDA": 3.58, "HSE06": 5.17}, "lowest_sites_found": [{"what": "anion vacancy", "bonded_sites": ["Mg", "Zr", "Zr"], "nearest_dopant_A": 2.1}]}, "monoclinic (P2₁/c)": {"search": "PET-MAD relaxed 18 starts, of which 17 kept this phase, and r²SCAN+rVV10 refined 1.", "not_found": "In r²SCAN+rVV10 it relaxed to a structure nearer to the tetragonal phase. It ended 0.29 Å rms from the pure tetragonal phase, with 0 atoms over 0.7 Å from its sites, and 34% of the way to the monoclinic phase. That end lies at -3.9 meV per formula unit from the polar phase."}, "antipolar orthorhombic (Pbca)": {"search": "PET-MAD relaxed 22 starts, of which 22 kept this phase, and r²SCAN+rVV10 refined 2.", "r²SCAN+rVV10": {"a_b_c_A": [5.219, 5.005, 5.061], "angles_deg": [88.7, 88.5, 88.8], "volume_per_cation_site_A3": 33.02, "by_element": {"Mg": {"coordination": 5.8, "bond_A": 2.109, "bader_charge_e": 1.76}, "Zr": {"coordination": 6.7, "bond_A": 2.134, "bader_charge_e": 2.68}, "O": {"coordination": 3.4, "bond_A": 2.132, "bader_charge_e": -1.35}}, "mean_stress_in_the_plane_GPa": -6.6}, "r²SCAN": {"a_b_c_A": [5.231, 5.018, 5.075], "angles_deg": [88.7, 88.6, 88.8]}, "PBEsol": {"a_b_c_A": [5.207, 4.996, 5.05], "angles_deg": [88.7, 88.5, 88.7]}, "LDA": {"a_b_c_A": [5.166, 4.961, 5.01], "angles_deg": [88.7, 88.5, 88.7]}, "gap_eV": {"r²SCAN+rVV10": 4.14, "r²SCAN": 4.19, "PBEsol": 3.7, "LDA": 3.68, "HSE06": 5.27}, "last_filled_and_first_empty_levels'_shifts_from_the_polar_phase_eV": {"HSE06": [-0.1, 0.01]}, "lowest_sites_found": [{"what": "anion vacancy", "bonded_sites": ["Mg", "Zr", "Zr"], "nearest_dopant_A": 2.0}]}, "tetragonal (P4₂/nmc)": {"search": "PET-MAD relaxed 19 starts, of which 18 kept this phase, and r²SCAN+rVV10 refined 4.", "r²SCAN+rVV10": {"a_b_c_A": [5.19, 5.067, 5.068], "angles_deg": [87.9, 88.8, 88.4], "volume_per_cation_site_A3": 33.28, "by_element": {"Mg": {"coordination": 5.4, "bond_A": 2.106, "bader_charge_e": 1.77}, "Zr": {"coordination": 6.7, "bond_A": 2.148, "bader_charge_e": 2.69}, "O": {"coordination": 3.4, "bond_A": 2.147, "bader_charge_e": -1.35}}, "mean_stress_in_the_plane_GPa": -2.5, "rms_shift_from_the_pure_phase_A": 0.11, "share_of_Hf_and_Zr_with_eight_bonds_of_those_that_vacancies_allow": 1.0}, "r²SCAN": {"a_b_c_A": [5.224, 5.083, 5.085], "angles_deg": [87.8, 88.5, 88.2]}, "PBEsol": {"a_b_c_A": [5.172, 5.056, 5.057], "angles_deg": [87.9, 88.8, 88.5]}, "LDA": {"a_b_c_A": [5.096, 5.012, 5.012], "angles_deg": [88.1, 89.2, 88.9]}, "gap_eV": {"r²SCAN+rVV10": 4.53, "r²SCAN": 4.56, "PBEsol": 3.96, "LDA": 3.89, "HSE06": 5.65}, "last_filled_and_first_empty_levels'_shifts_from_the_polar_phase_eV": {"HSE06": [-0.1, 0.38]}, "lowest_sites_found": [{"what": "anion vacancy", "bonded_sites": ["Mg", "Zr", "Zr", "Zr"], "nearest_dopant_A": 2.0}]}, "best-oriented polar": {"search": "PET-MAD relaxed 21 starts, of which 21 kept this phase, and r²SCAN+rVV10 refined 2.", "r²SCAN+rVV10": {"a_b_c_A": [5.217, 5.032, 5.06], "angles_deg": [88.4, 88.6, 88.5], "volume_per_cation_site_A3": 33.17, "by_element": {"Mg": {"coordination": 5.5, "bond_A": 2.085, "bader_charge_e": 1.77}, "Zr": {"coordination": 6.7, "bond_A": 2.13, "bader_charge_e": 2.68}, "O": {"coordination": 3.4, "bond_A": 2.128, "bader_charge_e": -1.35}}, "mean_stress_in_the_plane_GPa": -7.5}, "r²SCAN": {"a_b_c_A": [5.232, 5.042, 5.075], "angles_deg": [88.4, 88.6, 88.5]}, "PBEsol": {"a_b_c_A": [5.204, 5.022, 5.05], "angles_deg": [88.4, 88.5, 88.5]}, "LDA": {"a_b_c_A": [5.161, 4.988, 5.009], "angles_deg": [88.4, 88.5, 88.5]}, "gap_eV": {"r²SCAN+rVV10": 4.02, "r²SCAN": 4.08, "PBEsol": 3.61, "LDA": 3.58, "HSE06": 5.17}, "last_filled_and_first_empty_levels'_shifts_from_the_polar_phase_eV": {"HSE06": [0.0, 0.0]}}, "non-polar orthorhombic (Pbcn)": {"not_found": "It wasn't found without stress, so it wasn't tried as a film."}}, "r²SCAN+rVV10_structure_of_the_polar_phase": {"cell_A": [[10.432, 0.147, 0.136], [0.12, 10.061, 0.136], [0.12, 0.147, 10.119]], "fractional_positions": {"Mg": "0.0300 0.0317 0.0164", "Zr": "0.0159 0.0064 0.4982; 0.9854 0.2408 0.2466; 0.9860 0.2387 0.7497; 0.0128 0.5114 0.0012; 0.0160 0.5034 0.4963; 0.9860 0.7464 0.2497; 0.9875 0.7338 0.7314; 0.2338 0.0115 0.2506; 0.2289 0.0094 0.7570; 0.2658 0.2413 0.9975; 0.2659 0.2383 0.5005; 0.2342 0.5115 0.2480; 0.2352 0.5082 0.7521; 0.2617 0.7481 0.9978; 0.2675 0.7412 0.4996; 0.5171 0.0086 0.9991; 0.5166 0.0076 0.4998; 0.4842 0.2407 0.2487; 0.4838 0.2387 0.7464; 0.5090 0.5032 0.0025; 0.5144 0.5055 0.5019; 0.4814 0.7418 0.2501; 0.4824 0.7423 0.7487; 0.7402 0.0127 0.2453; 0.7393 0.0119 0.7488; 0.7707 0.2371 0.9973; 0.7670 0.2392 0.4990; 0.7360 0.5059 0.2538; 0.7342 0.5073 0.7549; 0.7481 0.7357 0.0106; 0.7629 0.7394 0.5004", "O": "0.1363 0.1524 0.1288; 0.1179 0.1480 0.3777; 0.1312 0.1411 0.6253; 0.1249 0.1591 0.8750; 0.0646 0.4169 0.1840; 0.1858 0.4100 0.4296; 0.0675 0.4111 0.6818; 0.1852 0.4184 0.9363; 0.1290 0.6504 0.1226; 0.1184 0.6464 0.3745; 0.1328 0.6412 0.6205; 0.1100 0.6510 0.8725; 0.0668 0.9171 0.1971; 0.1876 0.9130 0.4357; 0.0633 0.9095 0.6833; 0.1635 0.9092 0.9315; 0.3853 0.1060 0.1250; 0.3684 0.1051 0.3755; 0.3824 0.1041 0.6265; 0.3690 0.1029 0.8755; 0.3179 0.3426 0.1794; 0.4367 0.3371 0.4349; 0.3155 0.3395 0.6813; 0.4353 0.3385 0.9285; 0.3804 0.6085 0.1265; 0.3670 0.6044 0.3761; 0.3831 0.6058 0.6272; 0.3620 0.6083 0.8765; 0.3165 0.8423 0.1791; 0.4362 0.8396 0.4317; 0.3129 0.8387 0.6837; 0.4331 0.8434 0.9306; 0.6330 0.1446 0.1227; 0.6198 0.1454 0.3735; 0.6318 0.1445 0.6228; 0.6193 0.1456 0.8741; 0.5658 0.4110 0.1865; 0.6850 0.4111 0.4345; 0.5675 0.4118 0.6867; 0.6854 0.4142 0.9368; 0.6262 0.6395 0.1300; 0.6160 0.6458 0.3782; 0.6326 0.6436 0.6288; 0.6099 0.6441 0.8801; 0.5737 0.9055 0.1762; 0.6864 0.9097 0.4262; 0.5688 0.9106 0.6814; 0.6947 0.9101 0.9290; 0.8850 0.1103 0.1245; 0.8689 0.1040 0.3740; 0.8837 0.1062 0.6235; 0.8710 0.1032 0.8733; 0.8159 0.3399 0.1800; 0.9342 0.3390 0.4301; 0.8140 0.3384 0.6819; 0.9319 0.3495 0.9258; 0.8780 0.6072 0.1262; 0.8661 0.6066 0.3753; 0.8821 0.6000 0.6253; 0.8659 0.6345 0.8774; 0.8233 0.8446 0.1657; 0.9359 0.8356 0.4371; 0.8181 0.8391 0.6824"}}, "run_times": ["one phase's search with PET-MAD, and its r²SCAN+rVV10 relaxations in our DFT code, 5 runs (95 atoms): 528 to 656 s each on 4 vCPUs (AMD EPYC).", "one phase's search with PET-MAD, and its r²SCAN+rVV10 relaxations in our DFT code, 5 runs (95 atoms): 597 to 1,174 s each on 8 vCPUs (AMD EPYC).", "tighter r²SCAN+rVV10 relaxations of the phases in our DFT code, 5 runs (95 atoms): 39 to 397 s each on 8 vCPUs (AMD EPYC, Intel Xeon).", "one phase's r²SCAN+rVV10 relaxations in our DFT code as a clamped film, with starts and steps from PET-MAD, 5 runs (95 atoms): 84 to 508 s each on 8 vCPUs (AMD EPYC, Intel Xeon).", "r²SCAN+rVV10 single points in our DFT code, with a search for lower electronic states and Bader charges (95 atoms): 2,094 s on 8 vCPUs (Intel Xeon).", "the phases, bands and saddle relaxed again in r²SCAN, in our DFT code, with steps from PET-MAD (95 atoms): 3,094 s on 8 vCPUs (Intel Xeon).", "tighter r²SCAN relaxations of the phases in our DFT code (95 atoms): 303 s on 8 vCPUs (AMD EPYC).", "r²SCAN single points in our DFT code, with a search for lower electronic states (95 atoms): 846 s on 8 vCPUs (AMD EPYC).", "the phases, bands and saddle relaxed again in PBEsol, in our DFT code, with steps from PET-MAD (95 atoms): 1,099 s on 8 vCPUs (Intel Xeon).", "tighter PBEsol relaxations of the phases in our DFT code (95 atoms): 167 s on 8 vCPUs (Intel Xeon).", "PBEsol single points in our DFT code, with a search for lower electronic states (95 atoms): 128 s on 8 vCPUs (Intel Xeon).", "the phases, bands and saddle relaxed again in LDA, in our DFT code, with steps from PET-MAD (95 atoms): 1,296 s on 8 vCPUs (Intel Xeon).", "tighter LDA relaxations of the phases in our DFT code (95 atoms): 171 s on 8 vCPUs (Intel Xeon).", "LDA single points in our DFT code, with a search for lower electronic states (95 atoms): 182 s on 8 vCPUs (Intel Xeon).", "HSE06 single points in our DFT code, with a search for lower electronic states (95 atoms): 4,556 s on 16 vCPUs (Intel Xeon)."]}